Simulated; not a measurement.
{"series": "As on Zn's site in ordered InGaZnO4, at each charge, as a scatterer of heat", "what_changes": "the charge", "about": "These values are gathered from the members' own records, and the series may have further members that aren't given here. A pair of members is compared in the methods that have both. The methods disagree on it if two put it in opposite orders, each by more than any stated margin, and it's otherwise too close to tell if one is within that margin. Signs are counted likewise. A percentage is null where the mean size is within the margin. Agreement between methods doesn't show that they're right.", "quantities": [{"quantity": "the thermal resistivity that 1e20 defects per cm³ add at 300 K, in m K/kW", "methods_and_checks": ["Each value is from VASP's force constants in that method, our T-matrix for one defect, and phono3py's Boltzmann equation, with our own sum over the three lowest branches. HSE06 and PBEsol take part of their force constants from r²SCAN, so the three aren't independent. Scattering by free carriers is left out, and for dopants that give them the measured added resistivity is typically four times r²SCAN's. For other impurities r²SCAN's is typically off by a factor of 1.6, either way. Both missed our pass mark of 1.5. Defects nearly always lower the conductivity, so the tally of signs says little here."], "members": [{"member": "a charge of +3", "r²SCAN": 18.1, "HSE06": 17.3, "PBEsol": 16.3}, {"member": "a charge of +1", "note": "It's rough in PBEsol, for a reason that its own record gives. ", "r²SCAN": 15.3, "HSE06": 18.5, "PBEsol": 25.5}], "agreement": {"all methods": {"on_each_member's_sign": {"agree": 2, "disagree": 0}, "on_each_pair's_order": {"agree": 0, "disagree": 1}}, "HSE06 against r²SCAN": {"on_each_member's_sign": {"agree": 2, "disagree": 0}, "on_each_pair's_order": {"agree": 0, "disagree": 1}, "mean_difference": 1.2, "mean_absolute_difference_as_percent_of_the_mean_size": 12.0, "mean_absolute_difference_in_changes_between_members_as_percent_of_their_mean_size": 142.9}, "PBEsol against r²SCAN": {"on_each_member's_sign": {"agree": 2, "disagree": 0}, "on_each_pair's_order": {"agree": 0, "disagree": 1}, "mean_difference": 4.2, "mean_absolute_difference_as_percent_of_the_mean_size": 35.9, "mean_absolute_difference_in_changes_between_members_as_percent_of_their_mean_size": 428.6}}}, {"quantity": "the fall in the conductivity, as a mean over directions, at 300 K with 1e20 defects per cm³, in per cent", "methods_and_checks": ["Each value is from VASP's force constants in that method, our T-matrix for one defect, and phono3py's Boltzmann equation, with our own sum over the three lowest branches. HSE06 and PBEsol take part of their force constants from r²SCAN, so the three aren't independent. Scattering by free carriers is left out, and for dopants that give them the measured added resistivity is typically four times r²SCAN's. For other impurities r²SCAN's is typically off by a factor of 1.6, either way. Both missed our pass mark of 1.5. Defects nearly always lower the conductivity, so the tally of signs says little here."], "members": [{"member": "a charge of +3", "r²SCAN": 30.8, "HSE06": 30.6, "PBEsol": 27.5}, {"member": "a charge of +1", "note": "It's rough in PBEsol, for a reason that its own record gives. ", "r²SCAN": 27.4, "HSE06": 32.0, "PBEsol": 37.3}], "agreement": {"margin": 1.0, "all methods": {"on_each_member's_sign": {"agree": 2, "disagree": 0}, "on_each_pair's_order": {"agree": 0, "disagree": 1}}, "HSE06 against r²SCAN": {"on_each_member's_sign": {"agree": 2, "disagree": 0}, "on_each_pair's_order": {"agree": 0, "disagree": 1}, "mean_difference": 2.2, "mean_absolute_difference_as_percent_of_the_mean_size": 8.2, "mean_absolute_difference_in_changes_between_members_as_percent_of_their_mean_size": 141.2}, "PBEsol against r²SCAN": {"on_each_member's_sign": {"agree": 2, "disagree": 0}, "on_each_pair's_order": {"agree": 0, "disagree": 1}, "mean_difference": 3.3, "mean_absolute_difference_as_percent_of_the_mean_size": 22.7, "mean_absolute_difference_in_changes_between_members_as_percent_of_their_mean_size": 388.2}}}, {"quantity": "the guest's mean stiffness against being moved alone, as a change in per cent from that of the atom that it replaces", "methods_and_checks": ["Each value is from VASP's force constants in that method, our T-matrix for one defect, and phono3py's Boltzmann equation, with our own sum over the three lowest branches. HSE06 and PBEsol take part of their force constants from r²SCAN, so the three aren't independent. Scattering by free carriers is left out, and for dopants that give them the measured added resistivity is typically four times r²SCAN's. For other impurities r²SCAN's is typically off by a factor of 1.6, either way. Both missed our pass mark of 1.5."], "members": [{"member": "a charge of +3", "r²SCAN": 320.0, "HSE06": 339.0, "PBEsol": 291.0}, {"member": "a charge of +1", "note": "It's rough in PBEsol, for a reason that its own record gives. ", "r²SCAN": 81.0, "HSE06": 98.0, "PBEsol": 41.0}], "agreement": {"margin": 2.0, "all methods": {"on_each_member's_sign": {"agree": 2, "disagree": 0}, "on_each_pair's_order": {"agree": 1, "disagree": 0}}, "HSE06 against r²SCAN": {"on_each_member's_sign": {"agree": 2, "disagree": 0}, "on_each_pair's_order": {"agree": 1, "disagree": 0}, "mean_difference": 18.0, "mean_absolute_difference_as_percent_of_the_mean_size": 9.0, "mean_absolute_difference_in_changes_between_members_as_percent_of_their_mean_size": 0.8}, "PBEsol against r²SCAN": {"on_each_member's_sign": {"agree": 2, "disagree": 0}, "on_each_pair's_order": {"agree": 1, "disagree": 0}, "mean_difference": -34.5, "mean_absolute_difference_as_percent_of_the_mean_size": 17.2, "mean_absolute_difference_in_changes_between_members_as_percent_of_their_mean_size": 4.6}}}]}